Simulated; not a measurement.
{"title": "A matched pair for the selective deposition of Mo: MoO₂Cl₂, with BuPO₃H₂ as the inhibitor, on Mo(110) and on ZrO₂", "precursor": "MoO₂Cl₂ [dichlorodioxomolybdenum]", "inhibitor": "BuPO₃H₂ [butylphosphonic acid]", "co-reactant": "H₂ [hydrogen]", "series": ["Selective deposition: MoO₂Cl₂ [dichlorodioxomolybdenum], after each inhibitor, on two surfaces. The first is bare Mo(110), and the second is hydroxylated monoclinic ZrO₂(-111), with 4.5 bridging OH per nm²", "Selective deposition: MoO₂Cl₂ [dichlorodioxomolybdenum], after BuPO₃H₂ [butylphosphonic acid], on two surfaces. The first is bare Mo(110), and the second is each member in turn"], "method": "Plane-wave PAW DFT, on periodic slabs. Learned potentials quenched any glass and proposed the poses and paths, and r²SCAN+rVV10 refined the lowest, so it gives the structures, bond lengths and charges. The other functionals' energies are single points on those structures, with hybrids only where the slab has a gap. A lower pose or path may exist, and only a few sorts of first reaction were searched. On a layer those were up to three sorts at what is left of the surface, and one attack on the inhibitor.", "known_errors": "Such calculations failed our test of whether they predict a measured selectivity. A kinetic rule, which we fixed beforehand, turned their energies into a call of growth on one surface, on the other, or with no selectivity. It was right for 22 of 50 published cases (44%), where always saying “no selectivity” is right for 25. Of the 25 selective cases it got 6 and had 3 backwards, and it called 9 of the other 25 selective. Where all the functionals agreed it was right for 19 of 38. On 24 further cases it got 11, as does that same guess. This tests the slabs, the energies and that rule together, and says nothing of any one energy's accuracy. The simpler comparisons of rates that are given here weren't tested themselves, and neither they nor the methods' agreement should be read as a forecast of whether or where a film grows. Each surface is one small, ideal patch, which is taken to stay as it is. A rate is that of the most reactive site that was found, however scarce, so a face with few such sites can seem as reactive as one with many. Steps, grain boundaries, dirt, later reactions, the precursor's decomposition in the gas and the growth of nuclei are left out, so a ratio of first steps' rates isn't a film's selectivity. This method's transition states missed our check against measurements: r²SCAN+rVV10 put 18 of 19, mostly of small molecules on silicon and metals, lower against the gas than experiments do, and was off by 0.38 eV on average (76% of their mean size, or 3.7 decades in a rate at 250 °C), and rev-vdW-DF2 by 0.30 eV (59%). A second check judged r²SCAN+rVV10's mean errors by pass marks that we fixed beforehand. Its measurements are mostly of small molecules, and its desorptions mostly of weakly bound ones, near 200 K. The 55 free-energy barriers to desorption from metals were 22% off, mostly too high, which passes, but is no better than guessing one value for all (rev-vdW-DF2 was 30% off, mostly too low, and misses). Without Au and Ag r²SCAN+rVV10's error is 32%, which would miss. The 31 on bare oxides and graphite were 18% off, which passes (rev-vdW-DF2 was 29% off, and misses). The 20 prefactors of desorption were 1.5 decades off, mostly too high, which only just passes, but is no better than guessing one value for all. The 16 free-energy barriers to a first reaction on metals were 26% off, mostly too low, which misses (rev-vdW-DF2 was 26% off, mostly too low, and misses). The 14 free-energy barriers to a layer's decomposition on metals were 51% off, mostly too high, which misses, and is no better than guessing one value for all (rev-vdW-DF2 was 50% off, and misses). The worst was four times too high, in a perfect layer that left its fragments no free site, and 3 more layers gave no value. The 10 chances that a precursor reacts at a collision were 4.2 decades off, too high in 8, which misses, and is no better than guessing one value for all (rev-vdW-DF2 was 4.0 decades off, too high in 8, and misses). About half of those references are our estimates from the dose that saturates a face, whereas the calculation is for its best site. The 12 chances that H₂ or CH₄ reacts at a collision with a metal were 1.6 decades off, too high in 12, which passes (rev-vdW-DF2 was 1.0 decades off, too high in 10, and passes). The 43 full layers' densities were 27% off, which misses. On metals the outcome was right for 42 of 43 molecules that react on heating, and 18 of 27 that leave whole, which misses. Another 5 of its slowest cases hadn't ended. No rate was checked for a precursor of Mo, Ru or Hf, on a native oxide, or for any precursor on a layer.", "definitions": "Energies are electronic ones, in eV, with no zero-point term. A binding energy, a top and a reaction energy count from the surface and the molecule apart, and are negative where they lie lower. A reaction's top is its highest saddle, or what stands in for one, and its products may lie higher still. Its barrier is that top above the whole molecule's bound state, as it's given. No barrier was searched between that state and the gas or a path's start, so the desorption barrier is taken as the binding's size. A reaction's values are those of the site where its path was followed, and its product may lie lower at another. A table of the fastest reaction's rates takes each method's own fastest at each temperature. But on a layer each reaction's way in from the gas was followed too, and gives the top where it's the harder step. A layer's loss counts from the intact layer, with any co-reactant apart. It's that of one of the better-held molecules, so a weaker one may go sooner, and the last ones later. A method that has no value for it is given r²SCAN+rVV10's in the fates. Those and the uptakes are a freshly dosed layer's, before any co-reactant. A star marks what is bound to the surface, and ·H a molecule or ligand that has taken up a hydrogen.", "rates": {"about": "Rates are by transition-state theory, from each named method's energies on r²SCAN+rVV10's structures, with a value for each temperature. The spread is the range of the methods' logarithms. rev-vdW-DF2 and optB88-vdW are close kin, so their agreement shows little. Gases are ideal, with their translation, rigid rotation, symmetry number and spin. Calculated vibrations are r²SCAN+rVV10's harmonic ones, of the whole molecule and of the surface's light atoms that it engages. A small imaginary one counts as real, and any under 50 cm⁻¹ is raised to that. Vibrations from the clean face are r²SCAN+rVV10's harmonic ones for the same sort of state without the inhibitor, so they leave out any entropy that crowding takes. Estimated vibrations come from a rule of ours, which turns a gas's rigid motions into soft vibrations and is fitted to calculated ones, so their prefactors are only typical ones. On 919 calculated states, most of them outside that fit, it misses the free energy's thermal part by 12% on average (about 13-fold in a rate at 280 °C), and by far more with bulky ligands, so it's shifted to match a like calculated state where there is one. Every site is taken to cover 0.2 nm², to match the calculated one, to ignore its neighbours and to trap each molecule that strikes it while it's empty. Desorption follows from that by detailed balance. “At once” marks a constant over kT/h, about 10¹³ s⁻¹, where this theory fails and no spread is given. A reaction's rate is how fast an unreacted site is converted for good, if that were its only reaction. A product can fall back until its by-product leaves, or until a further step uses it up, which is assumed to take a second. Only the time that a site spends unreacted is counted, so a rate can exceed that step's. A reaction with no barrier, whose product lies below the bound molecule, is taken straight from the gas, with no wait as that molecule, so its rate is an upper limit. A layer's group that leaves as a molecule counts as lost only once it's in the gas. An H atom that splits off an arriving molecule on a metal is assumed not to return. The rate includes the wait for a molecule, so it can't exceed the collisions, and methods that all reach that limit may still differ on the barrier. Tunnelling, other conformers and a weakly bound molecule's free gliding are left out, so the spread isn't the whole error. These are single steps on an ideal face, and not rates of growth.", "celsius": [250, 400, 550], "pressures_Pa": {"precursor": 10, "inhibitor": 100, "co-reactant": 100}}, "surfaces": {"Mo(110)": {"is": "bare Mo(110)", "work_function_eV": {"r²SCAN+rVV10": 4.74}}, "ZrO₂": {"is": "hydroxylated monoclinic ZrO₂(-111), with 4.5 bridging OH per nm²", "note": "Every OH bridges two Zr, whereas half of those on the like face of HfO₂ are terminal, so the two differ in their sites as well as their cation.", "slab's_band_edges_from_the_vacuum_eV": {"r²SCAN+rVV10": {"highest_filled": -6.52, "lowest_empty": -2.09}, "HSE06-D3(BJ)": {"highest_filled": -7.22, "lowest_empty": -1.67}}}}, "precursor_on_the_clean_surfaces": {"Mo(110)": {"cell": "1.12 nm², 64 atoms before the gas, 3×3 k-points and 540 eV", "doubts": ["Some of these results are doubtful; see the notes after them."], "whole_molecule": {"held_by": "4 bonds between its Mo and the face's Mo, 4 bonds between its O and the face's Mo and 5 bonds between its Cl and the face's Mo", "shortest_distances_Å": {"its Mo to the face's Mo": 2.39, "its O to the face's Mo": 1.91, "its Cl to the face's Mo": 2.51}, "its_most_stretched_bond": "Mo–Cl, by 27%", "bader_charge_of_the_bound_molecule_e": -2.42, "binding_energy_eV": {"r²SCAN+rVV10": -5.06, "rev-vdW-DF2": -4.54, "optB88-vdW": -4.52, "spread": "0.54 eV (11%)"}, "vibrations": "calculated", "desorption": {"log10_prefactor_per_second_at_400_C": 17.6, "log10_rate_constant_per_second": {"r²SCAN+rVV10": [-30.1, -19.5, -12.7], "rev-vdW-DF2": [-25.1, -9.5], "optB88-vdW": [-24.9, -15.4, -9.4]}}}, "fastest_reaction_by_r²SCAN+rVV10_at_400_C": {"equation": "MoO₂Cl₂ → MoO₂Cl* + Cl*", "doubts": ["Some of these results are doubtful; see the notes after them."], "sort": "scission of its Mo–Cl bond", "bader_charge_of_the_gas's_atoms_at_its_end_e": -2.71, "vibrations": "calculated", "notes_on_the_results": {"doubts": ["No barrier was found on the path to its product, so its rate is an upper limit.", "Its reaction energy is that of a lower form of the product, to which no way was calculated."]}}, "other_reactions": [{"equation": "MoO₂Cl₂ → MoOCl* + O* + Cl*, in which further bonds part too", "doubts": ["Some of these results are doubtful; see the notes after them."], "notes_on_the_results": {"doubts": ["Another proposed path, which might be lower, came to nothing in DFT.", "One of its bonds parts where no saddle was located, so its saddle is that of another stage.", "Bonds other than its own changed too, and the energies include that."]}}], "notes_on_the_results": {"doubts": ["The bound molecule has a bond far longer than in the gas (Mo–Cl, by 27%), so it's only loosely called whole.", "The single point of the bound molecule has a force of 0.18 eV/Å, where the run that made its structure had 0.02. That run had no spin, and the single point has moments."]}}, "ZrO₂": {"cell": "1.33 nm², 126 atoms before the gas, 1×1 k-points and 540 eV", "doubts": ["Some of these results are doubtful; see the notes after them."], "whole_molecule": {"held_by": "2 bonds between its Mo and the face's O, 1 bond between its O and the face's Zr, 1 bond between its Cl and the face's Zr, 1 hydrogen bond between its O and the face's H and 1 hydrogen bond between its Cl and the face's H", "shortest_distances_Å": {"its Mo to the face's O": 2.0, "its O to the face's Zr": 2.25, "its Cl to the face's Zr": 2.89}, "its_most_stretched_bond": "Mo–Cl, by 14%", "bader_charge_of_the_bound_molecule_e": -0.31, "binding_energy_eV": {"r²SCAN+rVV10": -2.68, "rev-vdW-DF2": -2.22, "optB88-vdW": -2.38, "HSE06-D3(BJ)": -2.89, "ωB97M-V": -2.69, "spread": "0.67 eV (25%)"}, "vibrations": "calculated", "desorption": {"log10_prefactor_per_second_at_400_C": 17.7, "log10_rate_constant_per_second": {"r²SCAN+rVV10": [-6.8, -1.3, 2.1], "rev-vdW-DF2": [-2.5, 2.1, 4.9], "optB88-vdW": [-4.0, 0.9, 3.9], "HSE06-D3(BJ)": [-8.9, -2.9, 0.8], "ωB97M-V": [-6.9, -1.4, 2.1], "spread": [6.4, 5.0, 4.1]}}}, "fastest_reaction_by_r²SCAN+rVV10_at_400_C": {"equation": "O–H* + MoO₂Cl₂ → O–MoO₂Cl* + HCl", "doubts": ["Some of these results are doubtful; see the notes after them."], "sort": "exchange of its Cl with the face's O–H", "lengths_at_its_top_Å": {"O–H, parting": 0.98, "H–Cl, forming": 2.21, "Mo–O, forming": 2.03}, "reaction_energy_with_the_by_product_in_the_gas_eV": {"r²SCAN+rVV10": -1.97, "rev-vdW-DF2": -1.67, "optB88-vdW": -1.77, "HSE06-D3(BJ)": -2.13, "ωB97M-V": -1.94, "spread": "0.46 eV (23%)"}, "desorption_barrier_of_the_by_product_eV": {"r²SCAN+rVV10": 0.67, "rev-vdW-DF2": 0.58, "optB88-vdW": 0.64, "HSE06-D3(BJ)": 0.68, "ωB97M-V": 0.59, "spread": "0.10 eV (15%)"}, "vibrations": "calculated", "log10_prefactor_per_second_at_400_C": 12.3, "notes_on_the_results": {"doubts": ["One of its bonds parts where no saddle was located, so its saddle is that of another stage."]}}, "other_reactions": [{"equation": "MoO₂Cl₂ → MoO₂Cl* + Cl*", "notes_on_the_results": {"doubts": ["At 400 °C its product mostly falls back."]}}, {"equation": "O–H* + MoO₂Cl₂ → O–MoOCl₂(OH)*", "notes_on_the_results": {"doubts": ["At 400 °C its product mostly falls back."]}}], "notes_on_the_results": {"doubts": ["The face has rearranged under the bound molecule, in that 1 of its Zr–O bonds parted. The binding includes that, and no barrier to it was searched for."]}}}, "inhibitor_on_the_clean_surfaces": {"Mo(110)": {"cell": "1.12 nm², 64 atoms before the gas, 3×3 k-points and 540 eV", "whole_molecule": {"held_by": "2 bonds between its O and the face's Mo", "shortest_distances_Å": {"its O to the face's Mo": 2.25}, "its_most_stretched_bond": "P–O, by 4%", "bader_charge_of_the_bound_molecule_e": -0.18, "binding_energy_eV": {"r²SCAN+rVV10": -2.02, "rev-vdW-DF2": -1.75, "optB88-vdW": -1.84, "spread": "0.27 eV (13%)"}, "vibrations": "calculated", "desorption": {"log10_prefactor_per_second_at_400_C": 18.7, "log10_rate_constant_per_second": {"r²SCAN+rVV10": [-0.3, 3.9, 6.6], "rev-vdW-DF2": [2.2, 5.9, 8.2], "optB88-vdW": [1.3, 7.7]}}}, "fastest_reaction_by_r²SCAN+rVV10_at_400_C": {"equation": "BuPO₃H₂ → O₂P(OH)Bu* + H*, by O–H scission", "doubts": ["Some of these results are doubtful; see the notes after them."], "sort": "scission of its O–H bond", "lengths_at_its_top_Å": {"O–H, parting": 1.22}, "bader_charge_of_the_gas's_atoms_at_its_end_e": -1.27, "vibrations": "calculated", "log10_prefactor_per_second_at_400_C": 12.9, "notes_on_the_results": {"doubts": ["Its reaction energy is that of a lower form of the product, to which no way was calculated."]}}, "other_reactions": [{"equation": "BuPO₃H₂ → C₄H₁₀O₃P* + H*, by C–H scission", "doubts": ["Some of these results are doubtful; see the notes after them."], "notes_on_the_results": {"doubts": ["Its reaction energy is that of a lower form of the product, to which no way was calculated."]}}, {"equation": "BuPO₃H₂ → PC₄H₁₁O₂* + O*", "doubts": ["Some of these results are doubtful; see the notes after them."], "notes_on_the_results": {"doubts": ["Its reaction energy is that of a lower form of the product, to which no way was calculated."]}}]}, "ZrO₂": {"cell": "1.33 nm², 126 atoms before the gas, 1×1 k-points and 540 eV", "doubts": ["Some of these results are doubtful; see the notes after them."], "whole_molecule": {"held_by": "1 bond between its O and the face's Zr and 2 hydrogen bonds between its H and the face's O", "shortest_distances_Å": {"its O to the face's Zr": 2.14, "its H to the face's O": 1.39}, "its_most_stretched_bond": "O–H, by 12%", "bader_charge_of_the_bound_molecule_e": -0.06, "binding_energy_eV": {"r²SCAN+rVV10": -2.47, "rev-vdW-DF2": -2.23, "optB88-vdW": -2.44, "HSE06-D3(BJ)": -2.69, "ωB97M-V": -2.45, "spread": "0.46 eV (19%)"}, "vibrations": "calculated", "desorption": {"log10_prefactor_per_second_at_400_C": 20.3, "log10_rate_constant_per_second": {"r²SCAN+rVV10": [-3.2, 2.0, 5.3], "rev-vdW-DF2": [-0.9, 3.9, 6.8], "optB88-vdW": [-2.9, 2.3, 5.6], "HSE06-D3(BJ)": [-5.4, 0.4, 4.0], "ωB97M-V": [-3.0, 2.2, 5.5], "spread": [4.5, 3.5, 2.8]}}}, "fastest_reaction_by_r²SCAN+rVV10_at_400_C": {"equation": "OH* + BuPO₃H₂ → O₂P(OH)Bu* + H₂O", "doubts": ["Some of these results are doubtful; see the notes after them."], "sort": "condensation of its O–H with the face's O–H group", "reaction_energy_with_the_by_product_in_the_gas_eV": {"r²SCAN+rVV10": -1.51, "rev-vdW-DF2": -1.35, "optB88-vdW": -1.53, "HSE06-D3(BJ)": -1.77, "ωB97M-V": -1.6, "spread": "0.42 eV (28%)"}, "the_same_with_the_product_settled_to_a_lower_form_which_the_rates_do_not_use_eV": {"rev-vdW-DF2": -1.64, "optB88-vdW": -1.81, "HSE06-D3(BJ)": -2.11, "ωB97M-V": -1.98}, "desorption_barrier_of_the_by_product_eV": {"r²SCAN+rVV10": 1.4, "rev-vdW-DF2": 1.22, "optB88-vdW": 1.26, "HSE06-D3(BJ)": 1.32, "ωB97M-V": 1.37, "spread": "0.18 eV (13%)"}, "vibrations": "calculated and estimated", "notes_on_the_results": {"doubts": ["No barrier was found on the path to its product, so its rate is an upper limit."]}}, "other_reactions": [{"equation": "BuPO₃H₂ → O₂P(OH)Bu* + H*, by O–H scission", "doubts": ["Some of these results are doubtful; see the notes after them."], "notes_on_the_results": {"doubts": ["At 400 °C its product mostly falls back.", "Another proposed path, which might be lower, came to nothing in DFT.", "Its product is only a shoulder just past the saddle, and no settled form of it was found."]}}], "notes_on_the_results": {"doubts": ["The face has rearranged under the bound molecule, in that 1 of its Zr–O bonds parted. The binding includes that, and no barrier to it was searched for."]}}}, "inhibitor_layers": {"Mo(110)": {"form": "a layer of PC₄H₁₀O₃ from BuPO₃H₂, held by O–Mo bonds (BuPO₃H₂ → PC₄H₁₀O₃* + ½ H₂)", "doubts": ["Some of these results are doubtful; see the notes after them."], "height_Å": 8.9, "bonds_to_the_face": {"O–Mo": {"for_each_molecule": 2.8, "mean_Å": 2.26}}, "share_of_the_face_hidden_from_above": 1.0, "widest_opening_from_above_Å": 0.0, "widest_opening_with_one_missing_Å": 0.2, "loss_by_heat": {"equation": "2 PC₄H₁₀O₃* → PC₄H₁₀O₂* + PC₄H₉O₃* + HO*", "doubts": ["An acid's layer on a metal may also decompose by C–H scission, which wasn't searched, and so may go far sooner than this.", "Some of these results are doubtful; see the notes after them."], "reaction_energy_eV": {"r²SCAN+rVV10": 0.24, "rev-vdW-DF2": 0.19, "optB88-vdW": 0.3, "spread": "0.11 eV (46%)"}, "vibrations": "calculated and estimated", "log10_rate_of_crossing_its_top_per_molecule_per_second": {"r²SCAN+rVV10": [-1.7, 1.7, 3.8], "rev-vdW-DF2": [-0.3, 2.8, 4.7], "optB88-vdW": [-2.1, 1.4, 3.6], "spread": [1.8, 1.4, 1.1]}, "notes_on_the_results": {"doubts": ["By r²SCAN+rVV10 at 400 °C its product mostly falls back, so its rate of crossing is an upper limit on its decomposing by this path.", "In 2 PC₄H₁₀O₃* → PC₄H₁₀O₂* + PC₄H₉O₃* + HO* nothing was followed to the gas. Its products lie where the path ended, which may be far above their lowest places. So the molecule may decompose nearly as fast as it crosses that top.", "No result was reached for P–C scission, which might be fast."]}}, "loss_by_H₂": {"equation": "C₄H₁₀O₃P* + H₂ → BuPO₃H₂ + H*", "doubts": ["Some of these results are doubtful; see the notes after them."], "reaction_energy_with_the_by_product_in_the_gas_eV": {"r²SCAN+rVV10": 1.15, "rev-vdW-DF2": 0.74, "optB88-vdW": 1.12, "spread": "0.41 eV (36%)"}, "vibrations": "calculated", "log10_rate_per_molecule_per_second": {"r²SCAN+rVV10": [-6.6, -4.2, -2.8], "rev-vdW-DF2": [-7.2, -4.7, -3.2], "optB88-vdW": [-8.3, -5.5, -3.8], "spread": [1.7, 1.3, 1.0]}, "notes_on_the_results": {"doubts": ["Another proposed path, which might be lower, came to nothing in DFT.", "A stretch of its way has no located saddle, and a higher one may lie there.", "This is of H₂'s binding. No bound state of the whole molecule was found.", "The layer is crowded, in that its weakest molecule gains 1.9 eV less than a lone one in r²SCAN+rVV10. Any one molecule's loss can relieve that, so a fast loss may only thin the layer."]}}, "notes_on_the_results": {"doubts": ["The program warned of the cell with 10 molecules (density in vacuum)."]}}, "ZrO₂": {"form": "a layer of PC₄H₁₀O₃ from BuPO₃H₂, held by O–Zr bonds, in place of some of the face's OH (BuPO₃H₂ + OH* → PC₄H₁₀O₃* + H₂O)", "height_Å": 6.8, "bonds_to_the_face": {"O–Zr": {"for_each_molecule": 2.5, "mean_Å": 2.25}, "P–Zr": {"for_each_molecule": 0.2, "mean_Å": 2.89}}, "hydrogen_bonds": {"the face's O–H to its O": {"for_each_molecule": 0.2, "mean_Å": 2.28}}, "share_of_the_face_hidden_from_above": 0.98, "widest_opening_from_above_Å": 0.8, "widest_opening_with_one_missing_Å": 1.2, "face's_protons_left_in_the_cell": {"O–H": 1}, "loss_by_H₂": {"equation": "C₄H₁₀O₃P* + H₂ → BuPO₃H₂ + H*", "doubts": ["Where a top has no imaginary vibration, its softest one is taken as the reaction's.", "Some of these results are doubtful; see the notes after them."], "reaction_energy_with_the_by_product_in_the_gas_eV": {"r²SCAN+rVV10": 3.4, "rev-vdW-DF2": 3.09, "optB88-vdW": 3.48, "HSE06-D3(BJ)": 3.45, "ωB97M-V": 3.53, "spread": "0.44 eV (13%)"}, "vibrations": "calculated", "log10_rate_per_molecule_per_second": {"r²SCAN+rVV10": [-23.6, -17.7, -13.9], "rev-vdW-DF2": [-22.2, -16.6, -13.0], "optB88-vdW": [-23.3, -17.3, -13.6], "HSE06-D3(BJ)": [-23.2, -17.3, -13.6], "ωB97M-V": [-25.5, -19.2, -15.1], "spread": [3.3, 2.1]}, "notes_on_the_results": {"doubts": ["Its top has no imaginary vibration among the atoms that were moved, so it's very flat, or needs more of the face to move.", "Its saddle is very loose, or another motion's."]}}}}, "precursor_on_a_full_layer": {"Mo(110)": {"note": "These take the layer as given, though r²SCAN+rVV10 doesn't show it to stay at 400 or 550 °C.", "cell": "1.54 nm², with 250 atoms in the slab and its layer, 2×2 k-points and a cutoff of 540 eV", "doubts": ["Some of these results are doubtful; see the notes after them."], "whole_molecule": {"held_by": "the charge that it has traded with the surface, with no bond or hydrogen bond, going by distances", "shortest_distances_Å": {"its Mo to an inhibitor's C": 3.59}, "height_of_its_Mo_above_the_undisturbed_layer's_highest_heavy_atom_Å": 2.9, "bader_charge_of_the_bound_molecule_e": -0.41, "binding_energy_eV": {"r²SCAN+rVV10": -0.76, "rev-vdW-DF2": -0.65, "optB88-vdW": -0.79, "spread": "0.14 eV (18%)"}, "vibrations": "estimated", "desorption": {"log10_prefactor_per_second_at_400_C": 16.4, "log10_rate_constant_per_second": {"r²SCAN+rVV10": [10.5, 11.9, 12.7], "rev-vdW-DF2": [11.5, 12.7, "at once"], "optB88-vdW": [10.2, 11.6, 12.5], "spread": [1.3, 1.1, null]}}}, "fastest_reaction_by_r²SCAN+rVV10_at_400_C": {"equation": "[C₄H₉O₃P]H* + MoO₂Cl₂ → [C₄H₉O₃P]MoOCl₂(OH)*, where the inhibitor's group is in square brackets", "doubts": ["Its way in between the inhibitors wasn't followed all the way from the gas, and may have a higher point.", "Some of these results are doubtful; see the notes after them."], "sort": "an attack at the inhibitor's own O–H", "lengths_at_its_top_Å": {"O–H, parting": 2.21, "H–O, forming": 0.97, "Mo–O, forming": 2.65}, "reaction_energy_eV": {"r²SCAN+rVV10": -0.56, "rev-vdW-DF2": -0.36, "optB88-vdW": -0.57, "spread": "0.21 eV (37%)"}, "vibrations": "estimated", "log10_prefactor_per_second_at_400_C": 11.5, "notes_on_the_results": {"doubts": ["Other bonds changed too, or an inhibitor was pushed up, and the energies include that."]}}, "notes_on_the_results": {"doubts": ["The bound precursor is partly or wholly an ion, with no bond to the face or the layer. Such ions repel, so this binding holds only for about one to a cell, and doesn't show that they would fill the sites. No hybrid checked that transfer of charge, which semilocal functionals tend to overstate."]}}, "ZrO₂": {"cell": "1.33 nm², with 222 atoms in the slab and its layer, 1×1 k-points and a cutoff of 540 eV", "not_searched": ["The clean face's reaction O–H* + MoO₂Cl₂ → O–MoOCl₂(OH)* wasn't searched here.", "The clean face's reaction MoO₂Cl₂ → MoO₂Cl* + Cl* wasn't searched here."], "whole_molecule": {"held_by": "no bond or hydrogen bond, going by distances", "shortest_distances_Å": {"its Mo to an inhibitor's H": 2.99}, "height_of_its_Mo_above_the_undisturbed_layer's_highest_heavy_atom_Å": 0.2, "bader_charge_of_the_bound_molecule_e": -0.01, "binding_energy_eV": {"r²SCAN+rVV10": -0.52, "rev-vdW-DF2": -0.44, "optB88-vdW": -0.66, "HSE06-D3(BJ)": -0.61, "ωB97M-V": -0.56, "spread": "0.22 eV (42%)"}, "vibrations": "estimated", "desorption": {"log10_rate_constant_per_second": {"r²SCAN+rVV10": ["at once", "at once"], "rev-vdW-DF2": ["at once", "at once", "at once"], "optB88-vdW": [11.5, 12.6, "at once"], "HSE06-D3(BJ)": [11.9, 12.9, "at once"], "ωB97M-V": [12.4, "at once", "at once"]}}}, "notes_on_the_results": {"doubts": ["The search met a form of the layer that lies 0.27 eV below the one that it was given, and its energies count from that."]}}}, "precursor_on_a_layer_with_one_molecule_missing": {"Mo(110)": {"note": "These take the layer as given, though r²SCAN+rVV10 doesn't show it to stay at 400 or 550 °C.", "cell": "1.54 nm², with 232 atoms in the slab and its layer, 2×2 k-points and a cutoff of 540 eV", "doubts": ["Some of these results are doubtful; see the notes after them."], "not_searched": ["The products of scission of its Mo–O bond didn't keep their bonds as DFT relaxed them."], "whole_molecule": {"held_by": "the charge that it has traded with the surface, with no bond or hydrogen bond, going by distances", "shortest_distances_Å": {"its Mo to an inhibitor's H": 3.08}, "height_of_its_Mo_above_the_undisturbed_layer's_highest_heavy_atom_Å": 0.9, "bader_charge_of_the_bound_molecule_e": -0.6, "binding_energy_eV": {"r²SCAN+rVV10": -1.17, "rev-vdW-DF2": -0.96, "optB88-vdW": -1.19, "spread": "0.23 eV (20%)"}, "vibrations": "estimated", "desorption": {"log10_prefactor_per_second_at_400_C": 16.4, "log10_rate_constant_per_second": {"r²SCAN+rVV10": [6.5, 8.8, 10.1], "rev-vdW-DF2": [8.6, 10.4, 11.4], "optB88-vdW": [6.4, 8.6, 10.0], "spread": [2.2, 1.8, 1.4]}}}, "fastest_reaction_by_r²SCAN+rVV10_at_400_C": {"doubts": ["Its top is a structure with the whole precursor held where its way in between the inhibitors was hardest in the learned potential.", "Some of these results are doubtful; see the notes after them."], "sort": "scission of its Mo–Cl bond", "reaction_energy_eV": {"r²SCAN+rVV10": -1.74, "rev-vdW-DF2": -0.83, "optB88-vdW": -0.81, "spread": "0.93 eV (53%)"}, "vibrations": "from the clean face and estimated", "log10_prefactor_per_second_at_400_C": 11.8, "notes_on_the_results": {"doubts": ["A constrained structure stands in for its transition state, so its rate is rough.", "The search met a form of the layer that lies 0.32 eV below the one that it was given, and its energies count from that.", "Other bonds changed too, or an inhibitor was pushed up, and the energies include that."]}}, "notes_on_the_results": {"doubts": ["The bound precursor is partly or wholly an ion, with no bond to the face or the layer. Such ions repel, so this binding holds only for about one to a cell, and doesn't show that they would fill the sites. No hybrid checked that transfer of charge, which semilocal functionals tend to overstate.", "The search met a form of the layer that lies 0.32 eV below the one that it was given, and its energies count from that."]}}, "ZrO₂": {"cell": "1.33 nm², with 206 atoms in the slab and its layer, 1×1 k-points and a cutoff of 540 eV", "doubts": ["Some of these results are doubtful; see the notes after them."], "not_searched": ["The clean face's reaction O–H* + MoO₂Cl₂ → O–MoOCl₂(OH)* wasn't searched here.", "The clean face's reaction MoO₂Cl₂ → MoO₂Cl* + Cl* wasn't searched here."], "whole_molecule": {"held_by": "bonding of its Mo to the face's O, bonding of its O to the face's Zr, bonding of its Cl to the face's Zr, hydrogen bonding of its Cl to an inhibitor's H and hydrogen bonding of its O to an inhibitor's H", "shortest_distances_Å": {"its Mo to the face's O": 1.97, "its O to the face's Zr": 2.36}, "height_of_its_Mo_above_the_undisturbed_layer's_highest_heavy_atom_Å": -5.4, "bader_charge_of_the_bound_molecule_e": -0.29, "binding_energy_eV": {"r²SCAN+rVV10": -1.02, "rev-vdW-DF2": -0.52, "optB88-vdW": -0.75, "HSE06-D3(BJ)": -1.02, "spread": "0.50 eV (49%)"}, "vibrations": "estimated", "desorption": {"log10_prefactor_per_second_at_400_C": 18.7, "log10_rate_constant_per_second": {"r²SCAN+rVV10": [9.5, 11.5], "rev-vdW-DF2": ["at once", "at once", "at once"], "optB88-vdW": [12.0, "at once", "at once"], "HSE06-D3(BJ)": [9.5, 11.5]}}}, "other_reactions": [{"equation": "[C₄H₁₀O₃P]H* + MoO₂Cl₂ → [C₄H₁₀O₃P]MoOCl₂(OH)*, where the inhibitor's group is in square brackets", "doubts": ["Some of these results are doubtful; see the notes after them."], "r²SCAN+rVV10": {"reaction_energy_eV": -0.17}, "notes_on_the_results": {"doubts": ["At 400 °C its product mostly falls back.", "Its saddle wasn't followed down to the reactants and the products.", "Its product's acid group has another O that could also bond to the Mo. That chelate wasn't searched for, and may be lower.", "The search met a form of the layer that lies 0.89 eV below the one that it was given, and its energies count from that.", "Other bonds changed too, or an inhibitor was pushed up, and the energies include that."]}}], "notes_on_the_results": {"doubts": ["A proton of the surface has already moved in the bound state, from which no path was searched, so a barrier from it is an upper limit, and a rate that waits on it a lower one.", "The search met a form of the layer that lies 0.74 eV below the one that it was given, and its energies count from that.", "Other bonds changed too, or an inhibitor was pushed up, and the energies include that."]}}}, "comparison": {"about": "These are calculated steps on ideal slabs, and no forecast of whether or where a film grows, even where the methods agree. A rule that we built on such steps called 22 of 50 published cases of selective deposition rightly (44%), where always saying “no selectivity” gets 25. What follows comes from the same states as the rates above. The precursor's uptake is how often an empty site gains it for at least a second. Where the bound molecule stays that long, every collision is assumed to count, less any that a calculated saddle before that state turns back. Otherwise it's the collisions times the chance of its likeliest reaction that leaves its central atom there. It has a range where a product can fall back or carry that atom off, or where the whole molecule, if it ignored its neighbours, would fill most sites but leaves within a second, as the further step that uses that state up takes a second or no time. Where r²SCAN+rVV10 has a by-product leave within that second, its calculated exit is the further step, and gives no range. By our own criterion the inhibitor stays where a lone molecule takes the layer's form within 100 s at 100 Pa, and then can't return to the gas within a second. A form that loses an H to a metal, or an acidic one to a bare metallic nitride's N or a metal's adsorbed O (whose hop to the metal is assumed), stays instead unless it's over 0.2 eV uphill in free energy, with that H adsorbed or gone as H₂ at 0.1 Pa, and always where we lack the H's energy. The layer is then taken to be complete, unless heat removes one of its molecules, or takes one over the top of a scission on a metal (other than a β hydrogen's), within a second, which may only thin it, and the precursor then has no rate. Nor has it where a form that wouldn't last crosses such a top, or loses one of two fragments other than H, sooner than it returns to the gas. Otherwise, where no form stays the surface is taken to be clean, though a few molecules may still break there, and where only another form does, whose layer wasn't calculated, the precursor has no rate. A layer is full by our own cut-off on what a further molecule gains, and a missing molecule's site is as it was before the inhibitor came. Further bonds, cross-links and reactions of a molecule's leftover ligands are left out, and only a few sorts of loss were searched. A form that has given off a by-product is assumed not to return, though on a hydroxylated oxide it might, by taking a neighbouring OH's proton.", "the_inhibitor's_fate": {"Mo(110)": {"note": "These leave out a possible way of decomposing, which wasn't searched.", "r²SCAN+rVV10": ["stays", "thins or decomposes", "thins or decomposes"], "rev-vdW-DF2": ["stays but may not fill its layer", "thins or decomposes", "thins or decomposes"], "optB88-vdW": ["stays", "thins or decomposes", "thins or decomposes"]}, "ZrO₂": {"note": "These leave out its decomposition, which has no calculated rate.", "r²SCAN+rVV10": ["stays unless it decomposes", "stays unless it decomposes", "stays unless it decomposes"], "rev-vdW-DF2": ["stays unless it decomposes", "stays unless it decomposes", "stays unless it decomposes"], "optB88-vdW": ["stays", "stays unless it decomposes", "stays unless it decomposes"], "HSE06-D3(BJ)": ["stays", "stays unless it decomposes", "stays unless it decomposes"], "ωB97M-V": ["stays", "stays unless it decomposes", "stays unless it decomposes"]}}, "log10_of_the_precursor's_uptake_on_Mo(110)_over_that_on_ZrO₂": {"without the inhibitor": {"r²SCAN+rVV10": [0.0, 0.0, 0.0], "rev-vdW-DF2": [0.0, 0.0, 0.0], "optB88-vdW": [0.0, 0.0, 0.0], "spread": [0.0, 0.0, 0.0]}}, "at_400_C": {"the inhibitor": "By r²SCAN+rVV10, on Mo(110) the inhibitor thins or decomposes, and on ZrO₂ it stays unless it decomposes. On Mo(110) heat breaks up a better-held molecule of the layer in very roughly 10^-2 s (2 PC₄H₁₀O₃* → PC₄H₁₀O₂* + PC₄H₉O₃* + HO*, +0.2 eV), though its fragments may rejoin. What that leaves can differ from the calculated gap. On ZrO₂ no path was found for a loss by heat (BuPO₃H₂* → BuPO₃H₂), but its energy is only +2.3 eV, so heat may thin the layer. On ZrO₂ no rate is given for the layer's loss by heat.", "without the inhibitor": "By r²SCAN+rVV10, on Mo(110) the precursor binds by 5.1 eV and stays, and is assumed to be taken up at every collision, which is an upper limit, as any barrier on its way in is left out. On Mo(110) its bound state already has a bond far longer than in the gas, and so is partly reacted. On ZrO₂ the precursor binds by 2.7 eV and stays, and is assumed to be taken up at every collision, which is an upper limit, as any barrier on its way in is left out. On ZrO₂ the face has to rearrange to reach its bound state. Its calculated uptake is within tenfold on the two by all 3 methods. It's over 1 s⁻¹ on both by all 3 methods."}}, "run_times": {"about": "Measured hours of all the calculations that this pair draws on, most of which other records share. A card is a GPU.", "programs": ["dft", "dft", "PET-MAD-S 1.6.0", "dft-python", "simple-dftd3 1.7"], "r²SCAN+rVV10": {"core_hours": 3111.66, "card_hours": 0.6}, "rev-vdW-DF2": {"core_hours": 277.06}, "optB88-vdW": {"core_hours": 340.71}, "HSE06-D3(BJ)": {"core_hours": 102.69, "card_hours": 0.19}, "ωB97M-V": {"core_hours": 189.71, "card_hours": 0.48}, "searches, and other runs": {"core_hours": 1436.59, "card_hours": 0.34}}}